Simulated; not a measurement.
{"formula": "SrTiSi2O7", "space_group": "Cmcm", "property": "infrared spectrum", "method": {"name": "r²SCAN, from the harmonic vibrations at Γ and the Born charges", "program": "dft", "known_error": "In our tests of r²SCAN on 200 measured infrared and Raman lines of 41 crystals, half of the frequencies were within 1.6% and nine in ten within 7%, soft ones worst, but no intensity was compared with a measurement."}, "notes": ["By symmetry, the optical modes are 9Ag + 8B1g + 4B2g + 9B3g, seen in Raman spectra alone; 10B1u + 10B2u + 8B3u, seen in infrared spectra alone; and 5Au, seen in neither.", "Only a few kinds of bond are examined in naming a mode's motion, so it may also stretch others.", "The lines are at their harmonic, transverse frequencies. Stability away from Γ wasn't calculated. Intensities are areas, averaged over directions and for a mole of the formula as it's written. A relative one has the largest as 100, and is null where symmetry forbids the line. Brackets give the direction of the field that is absorbed. Only the main shares of the kinetic energy are given.", "The remaining notes are on the crystal's structure and ground state.", "In a wide-gap oxide of Ti, V, Nb, Ta, Mo or W, the gap in r²SCAN is typically 0 to 15% below the measured edge of absorption, by our tests."], "structure": {"cell": {"a": 5.352, "b": 14.462, "c": 7.083}, "sites": [["Sr", "4c", 0, 0.3011, 0.25], ["Ti", "4c", 0, 0.6085, 0.25], ["Si", "8f", 0, 0.1092, 0.5251], ["O", "4a", 0, 0, 0], ["O", "4c", 0, 0.4934, 0.25], ["O", "4c", 0, 0.8606, 0.25], ["O", "16h", 0.25, 0.154, 0.0622]], "relaxed_in": "r²SCAN", "starting_structure": "a calculated one from the Materials Project"}, "values": {"infrared_active_lines": 28, "strongest_line_cm-1": 951, "its_intensity_km_per_mol": 2172, "total_intensity_km_per_mol": 8894, "highest_polar_longitudinal_frequency_cm-1": 1304, "lines": [{"frequency_cm-1": 73, "symmetry": "B1g", "relative_intensity": null, "raman_active": true, "kinetic_energy": "O 36%, Sr 33%, Si 16%"}, {"frequency_cm-1": 95, "symmetry": "Ag", "relative_intensity": null, "raman_active": true, "kinetic_energy": "Sr 99%"}, {"frequency_cm-1": 100, "symmetry": "B2u (∥ b)", "relative_intensity": 2, "raman_active": false, "kinetic_energy": "O 77%"}, {"frequency_cm-1": 100, "symmetry": "B1u (∥ c)", "relative_intensity": 0, "raman_active": false, "kinetic_energy": "O 70%, Si 22%"}, {"frequency_cm-1": 103, "symmetry": "B3g", "relative_intensity": null, "raman_active": true, "kinetic_energy": "Sr 36%, O 26%, Ti 25%"}, {"frequency_cm-1": 110, "symmetry": "B2g", "relative_intensity": null, "raman_active": true, "kinetic_energy": "O 91%"}, {"frequency_cm-1": 125, "symmetry": "Au", "relative_intensity": null, "raman_active": false, "kinetic_energy": "O 84%, Si 16%"}, {"frequency_cm-1": 128, "symmetry": "B1g", "relative_intensity": null, "raman_active": true, "kinetic_energy": "Sr 61%, O 20%, Ti 15%"}, {"frequency_cm-1": 130, "symmetry": "B3u (∥ a)", "relative_intensity": 6, "raman_active": false, "kinetic_energy": "Sr 56%, O 32%"}, {"frequency_cm-1": 134, "symmetry": "B2u (∥ b)", "relative_intensity": 7, "raman_active": false, "kinetic_energy": "Sr 61%, O 28%"}, {"frequency_cm-1": 144, "symmetry": "B1u (∥ c)", "relative_intensity": 7, "raman_active": false, "kinetic_energy": "Sr 63%, O 23%"}, {"frequency_cm-1": 145, "symmetry": "B3g", "relative_intensity": null, "raman_active": true, "kinetic_energy": "Sr 61%, O 21%"}, {"frequency_cm-1": 151, "symmetry": "Au", "relative_intensity": null, "raman_active": false, "kinetic_energy": "O 98%"}, {"frequency_cm-1": 157, "symmetry": "B3u (∥ a)", "relative_intensity": 0, "raman_active": false, "kinetic_energy": "O 80%"}, {"frequency_cm-1": 181, "symmetry": "Ag", "relative_intensity": null, "raman_active": true, "kinetic_energy": "Ti 63%, O 37%"}, {"frequency_cm-1": 204, "symmetry": "B3g", "relative_intensity": null, "raman_active": true, "kinetic_energy": "O 90%"}, {"frequency_cm-1": 204, "symmetry": "B1g", "relative_intensity": null, "raman_active": true, "kinetic_energy": "O 92%"}, {"frequency_cm-1": 211, "symmetry": "B3u (∥ a)", "relative_intensity": 0, "raman_active": false, "kinetic_energy": "O 94%"}, {"frequency_cm-1": 214, "symmetry": "B1u (∥ c)", "relative_intensity": 0, "raman_active": false, "kinetic_energy": "O 94%"}, {"frequency_cm-1": 243, "symmetry": "B1u (∥ c)", "relative_intensity": 2, "raman_active": false, "kinetic_energy": "O 71%, Si 19%"}, {"frequency_cm-1": 246, "symmetry": "B2u (∥ b)", "relative_intensity": 0, "raman_active": false, "kinetic_energy": "O 44%, Ti 35%, Si 19%"}, {"frequency_cm-1": 254, "symmetry": "B1g", "relative_intensity": null, "raman_active": true, "kinetic_energy": "O 97%"}, {"frequency_cm-1": 255, "symmetry": "B3u (∥ a)", "relative_intensity": 0, "raman_active": false, "kinetic_energy": "O 99%"}, {"frequency_cm-1": 343, "symmetry": "B3u (∥ a)", "relative_intensity": 48, "raman_active": false, "kinetic_energy": "Ti 55%, O 45%"}, {"frequency_cm-1": 350, "symmetry": "B1g", "relative_intensity": null, "raman_active": true, "kinetic_energy": "O 62%, Ti 35%"}, {"frequency_cm-1": 352, "symmetry": "Ag", "relative_intensity": null, "raman_active": true, "kinetic_energy": "O 91%"}, {"frequency_cm-1": 356, "symmetry": "B1u (∥ c)", "relative_intensity": 22, "raman_active": false, "kinetic_energy": "Ti 53%, O 44%"}, {"frequency_cm-1": 358, "symmetry": "B2g", "relative_intensity": null, "raman_active": true, "kinetic_energy": "O 78%, Si 22%"}, {"frequency_cm-1": 376, "symmetry": "B3g", "relative_intensity": null, "raman_active": true, "kinetic_energy": "O 79%"}, {"frequency_cm-1": 385, "symmetry": "Au", "relative_intensity": null, "raman_active": false, "kinetic_energy": "O 100%"}, {"frequency_cm-1": 386, "symmetry": "B1g", "relative_intensity": null, "raman_active": true, "kinetic_energy": "O 74%, Ti 17%"}, {"frequency_cm-1": 392, "symmetry": "Ag", "relative_intensity": null, "raman_active": true, "kinetic_energy": "O 85%"}, {"frequency_cm-1": 406, "symmetry": "B3g", "relative_intensity": null, "raman_active": true, "kinetic_energy": "O 68%, Si 23%"}, {"frequency_cm-1": 409, "symmetry": "B2u (∥ b)", "relative_intensity": 0, "raman_active": false, "kinetic_energy": "O 91%"}, {"frequency_cm-1": 411, "symmetry": "B3u (∥ a)", "relative_intensity": 0, "raman_active": false, "kinetic_energy": "O 96%"}, {"frequency_cm-1": 423, "symmetry": "B1u (∥ c)", "relative_intensity": 27, "raman_active": false, "kinetic_energy": "O 56%, Si 42%"}, {"frequency_cm-1": 440, "symmetry": "B3g", "relative_intensity": null, "raman_active": true, "kinetic_energy": "Ti 38%, O 32%, Si 28%"}, {"frequency_cm-1": 448, "symmetry": "Au", "relative_intensity": null, "raman_active": false, "kinetic_energy": "O 62%, Si 38%"}, {"frequency_cm-1": 457, "symmetry": "B2g", "relative_intensity": null, "raman_active": true, "kinetic_energy": "O 75%, Si 25%"}, {"frequency_cm-1": 475, "symmetry": "B2u (∥ b)", "relative_intensity": 0, "raman_active": false, "kinetic_energy": "O 90%"}, {"frequency_cm-1": 491, "symmetry": "B1u (∥ c)", "relative_intensity": 11, "raman_active": false, "kinetic_energy": "O 54%, Si 32%"}, {"frequency_cm-1": 492, "symmetry": "Ag", "relative_intensity": null, "raman_active": true, "kinetic_energy": "O 86%"}, {"frequency_cm-1": 527, "symmetry": "B2u (∥ b)", "relative_intensity": 30, "raman_active": false, "kinetic_energy": "O 64%, Si 32%"}, {"frequency_cm-1": 548, "symmetry": "B3u (∥ a)", "relative_intensity": 0, "raman_active": false, "kinetic_energy": "O 58%, Si 25%, Ti 17%"}, {"frequency_cm-1": 555, "symmetry": "B1g", "relative_intensity": null, "raman_active": true, "kinetic_energy": "O 63%, Si 20%, Ti 17%"}, {"frequency_cm-1": 608, "symmetry": "Ag", "relative_intensity": null, "raman_active": true, "kinetic_energy": "Si 62%, O 37%"}, {"frequency_cm-1": 654, "symmetry": "B2u (∥ b)", "relative_intensity": 2, "raman_active": false, "kinetic_energy": "Si 61%, O 39%"}, {"frequency_cm-1": 705, "symmetry": "B3g", "relative_intensity": null, "raman_active": true, "kinetic_energy": "Si 62%, O 35%"}, {"frequency_cm-1": 801, "symmetry": "Ag", "relative_intensity": null, "raman_active": true, "kinetic_energy": "Si 77%, O 23%"}, {"frequency_cm-1": 901, "symmetry": "B1u (∥ c)", "relative_intensity": 52, "raman_active": false, "kinetic_energy": "O 80%, Si 20%", "motion": "stretches Si–O"}, {"frequency_cm-1": 910, "symmetry": "Ag", "relative_intensity": null, "raman_active": true, "kinetic_energy": "O 71%, Ti 26%", "motion": "stretches Ti–O"}, {"frequency_cm-1": 922, "symmetry": "B2u (∥ b)", "relative_intensity": 15, "raman_active": false, "kinetic_energy": "O 71%, Ti 25%", "motion": "stretches Ti–O"}, {"frequency_cm-1": 931, "symmetry": "B3g", "relative_intensity": null, "raman_active": true, "kinetic_energy": "O 65%, Si 35%", "motion": "stretches Si–O"}, {"frequency_cm-1": 935, "symmetry": "Au", "relative_intensity": null, "raman_active": false, "kinetic_energy": "O 57%, Si 43%", "motion": "stretches Si–O"}, {"frequency_cm-1": 936, "symmetry": "B2g", "relative_intensity": null, "raman_active": true, "kinetic_energy": "O 56%, Si 44%", "motion": "stretches Si–O"}, {"frequency_cm-1": 951, "symmetry": "B3u (∥ a)", "relative_intensity": 100, "raman_active": false, "kinetic_energy": "O 58%, Si 42%", "motion": "stretches Si–O"}, {"frequency_cm-1": 953, "symmetry": "B1g", "relative_intensity": null, "raman_active": true, "kinetic_energy": "O 56%, Si 44%", "motion": "stretches Si–O"}, {"frequency_cm-1": 1005, "symmetry": "B2u (∥ b)", "relative_intensity": 8, "raman_active": false, "kinetic_energy": "O 78%, Si 21%", "motion": "stretches Si–O"}, {"frequency_cm-1": 1021, "symmetry": "B1u (∥ c)", "relative_intensity": 24, "raman_active": false, "kinetic_energy": "O 87%", "motion": "stretches Si–O"}, {"frequency_cm-1": 1024, "symmetry": "Ag", "relative_intensity": null, "raman_active": true, "kinetic_energy": "O 69%, Si 27%", "motion": "stretches Si–O"}, {"frequency_cm-1": 1058, "symmetry": "B3g", "relative_intensity": null, "raman_active": true, "kinetic_energy": "O 83%, Si 16%", "motion": "stretches Si–O"}, {"frequency_cm-1": 1220, "symmetry": "B1u (∥ c)", "relative_intensity": 0, "raman_active": false, "kinetic_energy": "O 83%, Si 17%", "motion": "stretches Si–O"}, {"frequency_cm-1": 1250, "symmetry": "B2u (∥ b)", "relative_intensity": 45, "raman_active": false, "kinetic_energy": "O 81%, Si 19%", "motion": "stretches Si–O"}]}, "ground_state": {"method": "r²SCAN", "program": "dft", "energy_above_hull_meV_per_atom": 13, "magnetic_order": "none"}, "notes_on_the_results": {"notes": ["The Born charges, as means over directions and each element's atoms, are 2.66 for Sr, 3.72 for Ti, 3.42 for Si and −1.89 for O. A line's dipole needn't follow from the mean Born charges, since their principal values run from −3.23 to −0.89 for O."]}, "run_times": {"this_property": ["r²SCAN DFPT Γ-point phonons, permittivity and Born charges with their ground state (22 atoms, 48 k-points, further k-points of its own for the field's response): 2.9 min on 4 vCPUs (Intel Xeon 6975P-C)."]}}